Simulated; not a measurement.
{"formula": "MoSeS", "space_group": "P-6m2", "property": "point defect", "of": {"defect": "Se on Mo's site", "site": ["Mo", "1a", 0, 0, 0]}, "method": {"name": "r²SCAN+rVV10 supercell at one k-point, searched from several starting structures in PBEsol, corrected for its size, and set against HSE06's band edges", "program": "VASP 6.6.1, with our DFT code for the band edges and the permittivity, and pydefect 0.10.1 for the correction", "known_error": "This sort of defect wasn't checked systematically, but donors' levels deeper than 0.1 eV were 0.4 eV from measured ones on average, and anion vacancies' 0.6 eV; formation energies were 0.5 eV off for Schottky and Frenkel pairs, nearly all in halides, and a like calculation of neutral oxygen vacancies was 0.8 eV off."}, "notes": ["Charges from +2 to −2 were calculated, in a supercell of 54 atoms whose images lie 9.7 Å apart. There, at one mean-value k-point, away from Γ, VASP relaxed 16 defect structures with PBEsol, and then, with r²SCAN+rVV10, the best at each charge that the defect held. A relaxation stops, often at its first step in the second functional, once it is predicted to gain under 4 meV more in the first or 8 meV in the second, and that gain is counted. One that runs out of steps may have up to 50 meV left. The size correction (after Kumagai and Oba) uses a static permittivity of 6.4 to 15.8 by axis. Of two sites it is on the one that is lowest at a charge of +2, by 0.07 eV in PBEsol. Its other charges were started only there, and on another site its levels may differ.", "Only the nearest neighbours are listed, so longer bonds may be left out."], "caution": "Some of these results are doubtful; see the notes after them.", "values": {"host_band_gap_eV": 0.99, "stable_charges": [0, -1], "further_charges_may_be_stable": true, "transition_levels": [{"charges": "0/-1", "above_valence_band_eV": 0.67, "below_conduction_band_eV": 0.31}], "formation_energy_with_fermi_level_at_valence_band_top_eV": {"0": 3.67, "-1": 4.34, "-2": 5.65}, "formation_energy_with_fermi_level_in_mid_gap_eV": 3.67, "growth_for_these_energies": {"favours_the_defect": "most", "chemical_potentials_from_elements_at_0_K_eV": {"Se": 0.0, "Mo": -2.27}, "in_equilibrium_with": ["the phases into which the crystal would decompose, in its place", "elemental Se", "solid MoS₂ from the Materials Project", "solid Mo₃Se₄S₂ from our own calculations"]}, "opposite_growth": {"chemical_potentials_from_elements_at_0_K_eV": {"Se": -1.13, "Mo": 0.0}, "in_equilibrium_with": ["the phases into which the crystal would decompose, in its place", "elemental Mo", "solid MoS₂ from the Materials Project", "solid Mo₃Se₄S₂ from our own calculations"], "adds_to_formation_energy_eV": 3.4}, "unpaired_electrons": {"0": 0, "-1": 1}, "capture_of_a_carrier": {"charge_before": -1, "captures": "hole", "zero_phonon_line_eV": 0.67, "relaxation_energy_eV": 0.03, "mean_phonon_energy_meV": null, "huang_rhys_factor": null, "classical_barrier_to_nonradiative_capture_eV": null, "emission_peak_if_radiative_eV": 0.64, "emission_width_at_300_K_eV": 0.09}}, "structure": {"cell": {"a": 3.237, "c": 12.766}, "sites": [["Mo", "1a", 0, 0, 0], ["Mo", "1d", "1/3", "2/3", 0.5], ["Se", "2g", 0, 0, 0.3683], ["S", "2h", "1/3", "2/3", 0.1204]], "relaxed_in": "r²SCAN+rVV10", "starting_structure": "a calculated one from the Alexandria database"}, "ground_state": {"method": "r²SCAN+rVV10", "program": "our DFT code", "energy_above_hull_meV_per_atom": 13, "magnetic_order": "none"}, "notes_on_the_results": {"notes": ["Aligned by the mean electrostatic potential, HSE06's valence-band top lies 0.25 eV below r²SCAN+rVV10's, and its conduction-band bottom 0.06 eV above r²SCAN+rVV10's, whose gap is 0.67 eV with the supercell's settings. Unless it is said below, a deep level stays put while those edges move, so its depth changes by that edge's shift.", "At a charge of 0, it has 4 S at 2.40 Å and 2 Mo at 2.76 Å, where Mo had 6 S at 2.42 Å (of which 2 S are now 3.02 Å away), and lies 0.6 Å off the site. At a charge of −1, with one unpaired electron and 73% of the atoms' spin on two Mo, it has 4 S at 2.41 Å and 2 Mo at 2.75 Å, where Mo had 6 S at 2.42 Å (of which 2 S are now 3.04 Å away), and lies 0.6 Å off the site.", "These energies put the crystal 13 meV per atom above its competing phases of other formulas, which is within the functional's error, so it is taken as level with them, which narrows the chemical potentials' range or fixes them.", "At a charge of −1 the defect can capture a hole from the valence-band top, which frees 0.67 eV. The atoms then move, by 0.4 amu^½ Å in mass-weighted distance, and give 0.03 eV to phonons, so the emission peaks at 0.64 eV. They relax too little within the cell for the phonons' energy to be told from noise, but by a classical estimate the band is 0.09 eV wide at half its height at 300 K. As it came, that energy is 40 meV, for a Huang–Rhys factor of 0.7, which is only for information. The two states' parabolas cross 3.4 eV up, which is the classical barrier to capture without light. Any error in HSE06's gap passes into these energies. With so little relaxation the barrier can't be told from noise either. In our tests in GaN, this method's emission peaks were 0.15 to 0.9 eV too low.", "A separate search, for the crystal's doping limits, found this defect lower, with a formation energy at the valence-band top of 3.47 eV at a charge of +1, though perhaps on another site. So a stable charge or a level may be missing or wrong here. By a count of its electrons it could be a donor, but no run at a positive charge gave a state that is counted. r²SCAN's valence band lies above HSE06's, and may cover a donor level. So any level near that band may be wrong, and a positive charge may be stable.", "The remaining notes are on the crystal's structure and ground state.", "At its size, the gap in r²SCAN+rVV10 is typically 20 to 40% too narrow, by our tests, and can be under half the real one."]}, "run_times": {"this_property": ["Our DFT code, r²SCAN single point, 2 runs (6 atoms): 5 s (98 k-points) and 7 s (432 k-points) on 4 vCPUs (AMD EPYC).", "Our DFT code, r²SCAN single point with band energies, 3 runs (6 atoms): from 6 s (300 k-points, bands at 13 k-points) to 13 s (300 k-points, bands at 124 k-points) on 4 vCPUs (AMD EPYC), summing to 30 s.", "Our DFT code, HSE06 single point with band energies (6 atoms, 243 k-points, bands at 2 k-points): 40 s on 16 vCPUs (AMD EPYC).", "Our DFT code, HSE06 single point (6 atoms, 243 k-points): 28 s on 16 vCPUs (AMD EPYC).", "Our DFT code, r²SCAN DFPT Γ-point phonons, permittivity and Born charges with their ground state (6 atoms, 300 k-points, further k-points of its own for the field's response): 24 s on 16 vCPUs (AMD EPYC).", "pydefect, finite-size charge corrections, 15 runs: 2 to 3 s each on 4 vCPUs (AMD EPYC), summing to 34 s.", "Its runs, timed or not, include those on the perfect crystal, and any on an element, but not those behind its hull of competing phases."]}}